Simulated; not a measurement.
{"property": "core-level binding energies and their shifts (XPS)", "surface": "bare C54-TiSi₂(001)", "species": "ZrCl4 (zirconium tetrachloride), adsorbed whole. Its Zr is bonded to 2 Si and 2 Ti of the surface; 4 of its Cl are each bonded to 1 Ti of the surface.", "structure_from": "r²SCAN+rVV10 in our DFT code relaxed it, after a search with a learned potential. It's the lowest structure found in which the adsorbate stays whole, and its reactions, which may lead lower, weren't searched for. In that functional it lies at -4.02 eV from the clean slab and the free adsorbate.", "series": ["Core levels after adsorption of compounds of Zr on bare C54-TiSi₂(001), changing the ligands", "Core levels after adsorption of the compounds MCl4 on bare C54-TiSi₂(001), changing the central atom M", "Core levels after adsorption of ZrCl4 on bare silicides and aluminides, changing the compound"], "slab": "The slab was cut from the bulk crystal, with 4 atomic layers. The lowest 2 are held at the bulk's places. Here its cell has 32 Ti, 64 Si, Zr and 4 Cl in all, on 1.57 nm², which makes 0.64 of the added species per nm². This four-layer slab takes a slight (2×1) distortion, which is calculated and not a measured one. The clean face is metastable, as a rearranged form of a slab of 96 atoms lies about 1.1 eV lower in r²SCAN+rVV10.", "definition": "A binding energy is the energy that takes one electron out of that atom's core shell, with the other electrons relaxed and the nuclei held, as in the main line of an X-ray photoelectron spectrum (XPS). It counts from the Fermi level. For a shift from a gas, the clean face's work function is added. A shift is this line less the other, so that a positive one is a higher binding energy. Its initial-state part is the change in the depth of the shell's Kohn–Sham level without a hole, and its final-state part is the rest, which is negative where the hole is better screened. Satellites, multiplets and vibrations are left out.", "method": "Plane-wave PAW DFT in VASP 6.6.1, in r²SCAN, RPBE and PBEsol, all on that one structure, with a cutoff of 450 eV, real-space projectors, Gaussian smearing of 0.15 eV, a Γ-centred 3×3 mesh, and the Coulomb kernel cut off across the vacuum. The PAW files are Ti_sv, Si_GW, Zr_sv and Cl_GW. Each energy is the difference of two self-consistent total energies, with and without the hole (ΔSCF). The hole is spherical and has no spin, and the rest of the core is frozen. The runs have no spin. The electron goes to the Fermi level. Our own classical correction, for a charge and its mirror image with the calculated dipole, takes out the repulsion of the hole's periodic images. Charges are Bader's, from critic2, and count the hole's own. They're only a rough guide to a shift, since a hole makes its atom's basin swell, and the border between two atoms of one element moves easily. So a species' gain of Bader electrons overstates what the hole draws from the slab, most of all where its atom is bonded to the surface. A bond here is a distance within about 0.4 Å of the sum of two covalent radii.", "scale": "The calculation gives only differences, so each functional is made to match one measured line of each element, which no shift depends on: Zr 3d5/2 at 178.8 eV from the Fermi level in zirconium (as given by the X-Ray Data Booklet); Cl 2p3/2 at 207.39 eV in HCl gas (as given by Beach, 1985); Ti 2p3/2 at 453.8 eV from the Fermi level in titanium (as given by the X-Ray Data Booklet); Si 2p3/2 at 107.1 eV in SiH4 gas (our estimate from the 107.3 eV that Ozaki et al., 2016 give for Si 2p, which we take for the doublet's centre).", "known_errors": "Our lab check was on faces of metals, clean and with atoms or small molecules. r²SCAN missed 19 measured shifts of the substrate's own top atoms by 0.07 eV on average, or 20% of their mean size (RPBE by 0.06 eV and PBEsol by 0.06 eV), and by 0.1 at most, and had the right sign in 15 of the 15 of 0.2 eV or more. It missed 34 binding energies by 0.20 eV on average, or 0.05% (RPBE by 0.26 eV and PBEsol by 0.27 eV), and by 0.7 at most. In a change of those from one species or surface to another it missed by 0.29 eV, or 23% of the changes' mean size. That met our own marks. It had no case like this one, with such a species on this sort of substrate, so these values' errors may be larger. A transition metal's own line in a compound is less sure: r²SCAN missed 6 measured shifts of Ti, Cr, Fe and Co between gases by 0.45 eV on average, or 18% (HSE06 by 0.30 eV). The scale of Zr and Ti is set in a metallic crystal, and carries over to other materials less well. On such scales r²SCAN's binding energies of gases were off from measurements by -0.1 to +0.1 eV for Sn, -1.2 to -0.3 eV for Ti, -1.1 to -0.3 eV for Cr, +0.3 to +0.4 eV for Fe and +0.2 to +0.9 eV for Co (at most 0.3%), and no other element was tested. A distance between such a line and another element's has that error too, and shifts between like compounds should be surer. On the molecules by which we chose the PAW files, r²SCAN's shifts differed on average from those of all-electron PySCF, whose whole core relaxes, by 0.05 eV for Zr (2%; 4 molecules; 0.05 eV in the final-state part alone), 0.09 eV for Cl (3%; 7 molecules; 0.03 eV in the final-state part alone), 0.09 eV for Ti (3%; 3 molecules; 0.10 eV in the final-state part alone) and 0.18 eV for Si (7%; 6 molecules; 0.11 eV in the final-state part alone). In tests on Al, Cu or Ru, a line moved by 0.02 eV on average and 0.07 at most with the holes twice as far apart, at the same coverage (6 holes, in PBEsol); by 0.01 eV on average and 0.02 at most with a finer k-mesh (6 holes, in PBEsol); by 0.04 eV on average and 0.14 at most with a cutoff of 600 eV and exact projectors (6 holes, in r²SCAN). At the top of a tall species the holes' distance moved one by 0.11 eV. No thicker slab of a metal was tested. No shift of a surface species from a free molecule was checked against measurements, and such a one also has the error of the face's vacuum level. The lines are for this coverage, and include the field of the species in the other cells. In three PBEsol tests outside metals, a quarter of the coverage moved a line by 0.14 to 0.37 eV, or 14 to 27% of the species' change to the vacuum level. A line also depends on its structure: bonds 0.02 Å shorter moved one molecule's Hf 4f by 0.22 eV.", "doubts_on_the_structure": ["It counts as whole, but has 2 Zr–Cl bonds stretched by over 18%, and so has gone part of the way to a reaction."], "substrate": {"about": "Its own lines are of a hole in a supercell of 108 atoms of the bulk crystal, at the slab's calculated lattice. The scales' crystals have lattices of their own, so even a pure metal's line can differ a little from the one that sets its scale.", "binding_energy_eV": {"Ti 2p3/2": {"r²SCAN": 453.35, "RPBE": 453.39, "PBEsol": 453.36}, "Si 2p3/2": {"r²SCAN": 98.97, "RPBE": 99.08, "PBEsol": 99.16}}, "clean_face's_work_function_eV": {"r²SCAN": 3.76, "RPBE": 3.66, "PBEsol": 3.84}, "work_function_with_the_species_in_r²SCAN_eV": 4.17}, "lines": [{"line": "Zr 3d5/2", "atom": "Zr1", "which_is": "Zr in ZrCl4, bonded to 4 Cl, and to 2 Si and 2 Ti of the surface", "atoms_like_it_with_itself": 1, "bond_lengths_ang": {"Cl": [2.51, 2.51, 2.77, 2.77], "surface Si": [2.58, 2.58], "surface Ti": [3.16, 3.16]}, "height_over_the_clean_face's_outermost_heavy_atom_ang": 2.1, "binding_energy_eV": {"r²SCAN": 179.73, "RPBE": 179.66, "PBEsol": 179.62}, "shifts": [{"from": "free ZrCl4's Zr bonded to 4 Cl", "eV": {"r²SCAN": -5.86, "RPBE": -5.67, "PBEsol": -5.49}, "initial-state_part_in_r²SCAN_eV": -2.53, "final-state_part_in_r²SCAN_eV": -3.33}], "in_r²SCAN": {"bader_charge_without_and_with_the_hole_e": [1.66, 1.25], "species'_gain_of_bader_electrons_with_the_hole": 1.28, "correction_for_the_hole's_images_already_included_eV": 0.0}}, {"line": "Cl 2p3/2", "atom": "Cl2", "which_is": "Cl in ZrCl4, bonded to Zr, and to Ti of the surface", "atoms_like_it_with_itself": 2, "bond_lengths_ang": {"Zr": [2.77], "surface Ti": [2.64]}, "height_over_the_clean_face's_outermost_heavy_atom_ang": 2.4, "binding_energy_eV": {"r²SCAN": 198.65, "RPBE": 198.64, "PBEsol": 198.71}, "shifts": [{"from": "free ZrCl4's Cl bonded to Zr", "eV": {"r²SCAN": -3.59, "RPBE": -3.59, "PBEsol": -3.45}, "initial-state_part_in_r²SCAN_eV": -1.21, "final-state_part_in_r²SCAN_eV": -2.38}], "in_r²SCAN": {"bader_charge_without_and_with_the_hole_e": [-0.71, -0.06], "species'_gain_of_bader_electrons_with_the_hole": 0.52, "correction_for_the_hole's_images_already_included_eV": -0.02}}, {"line": "Cl 2p3/2", "atom": "Cl3", "which_is": "Cl in ZrCl4, bonded to Zr, and to Ti of the surface", "atoms_like_it_with_itself": 2, "bond_lengths_ang": {"Zr": [2.51], "surface Ti": [2.45]}, "height_over_the_clean_face's_outermost_heavy_atom_ang": 2.5, "binding_energy_eV": {"r²SCAN": 199.2, "RPBE": 199.18, "PBEsol": 199.22}, "shifts": [{"from": "free ZrCl4's Cl bonded to Zr", "eV": {"r²SCAN": -3.03, "RPBE": -3.06, "PBEsol": -2.94}, "initial-state_part_in_r²SCAN_eV": -0.76, "final-state_part_in_r²SCAN_eV": -2.27}], "in_r²SCAN": {"bader_charge_without_and_with_the_hole_e": [-0.7, -0.07], "species'_gain_of_bader_electrons_with_the_hole": 0.59, "correction_for_the_hole's_images_already_included_eV": -0.01}}, {"line": "Ti 2p3/2", "atom": "Ti4", "which_is": "surface Ti bonded to 8 Si, and to Cl and Zr of the species", "atoms_like_it_with_itself": 2, "bond_lengths_ang": {"Si": "2.59 to 2.86", "species Cl": [2.45], "species Zr": [3.16]}, "height_over_the_clean_face's_outermost_heavy_atom_ang": 0.0, "binding_energy_eV": {"r²SCAN": 453.96, "RPBE": 453.95, "PBEsol": 453.92}, "shifts": [{"from": "the substrate's own line", "eV": {"r²SCAN": 0.61, "RPBE": 0.56, "PBEsol": 0.56}, "initial-state_part_in_r²SCAN_eV": 0.91, "final-state_part_in_r²SCAN_eV": -0.3}], "in_r²SCAN": {"bader_charge_without_and_with_the_hole_e": [1.32, 0.92], "correction_for_the_hole's_images_already_included_eV": 0.0}}, {"line": "Si 2p3/2", "atom": "Si5", "which_is": "surface Si bonded to 2 Si and 4 Ti, and to Zr of the species", "atoms_like_it_with_itself": 2, "bond_lengths_ang": {"Si": [2.43, 2.62], "Ti": [2.53, 2.63, 2.75, 2.79], "species Zr": [2.58]}, "height_over_the_clean_face's_outermost_heavy_atom_ang": -0.1, "binding_energy_eV": {"r²SCAN": 98.89, "RPBE": 99.0, "PBEsol": 99.09}, "shifts": [{"from": "the substrate's own line", "eV": {"r²SCAN": -0.08, "RPBE": -0.08, "PBEsol": -0.06}, "initial-state_part_in_r²SCAN_eV": -0.08, "final-state_part_in_r²SCAN_eV": 0.0}], "in_r²SCAN": {"bader_charge_without_and_with_the_hole_e": [-0.61, -1.17], "correction_for_the_hole's_images_already_included_eV": 0.0}}, {"line": "Ti 2p3/2", "atom": "Ti6", "which_is": "surface Ti bonded to 8 Si, and to Cl of the species", "atoms_like_it_with_itself": 2, "bond_lengths_ang": {"Si": "2.60 to 2.85", "species Cl": [2.64]}, "height_over_the_clean_face's_outermost_heavy_atom_ang": 0.1, "binding_energy_eV": {"r²SCAN": 454.11, "RPBE": 454.08, "PBEsol": 454.04}, "shifts": [{"from": "the substrate's own line", "eV": {"r²SCAN": 0.76, "RPBE": 0.69, "PBEsol": 0.68}, "initial-state_part_in_r²SCAN_eV": 1.1, "final-state_part_in_r²SCAN_eV": -0.34}], "in_r²SCAN": {"bader_charge_without_and_with_the_hole_e": [1.32, 0.93], "correction_for_the_hole's_images_already_included_eV": 0.0}}], "agreement_of_the_functionals": {"shifts_whose_sign_they_agree_on": 5, "shifts_whose_sign_they_disagree_on": 0, "other_shifts_within_0.1_eV_of_zero_in_one_or_more": 1, "their_mean_span": "0.13 eV, or 6% of the shifts' mean size"}, "clean_face's_top_atoms'_binding_energies_in_r²SCAN_eV": ["Si bonded to 2 Si and 4 Ti, 0.1 Å deep: 99.04", "Ti bonded to 8 Si, 0.1 Å deep: 453.74", "Ti bonded to 10 Si, 2.2 Å deep: 453.35", "Ti bonded to 10 Si, 2.1 Å deep: 453.68", "Si bonded to 2 Si and 5 Ti, 2.2 Å deep: 99.11"], "structure": {"about": "In Å, with z along the outward normal. The atoms with lines are numbered, and the rest of the species and the slab's nearest atoms follow.", "cell_ang": [[12.547, 0.0, 0.0], [-1.763, 12.492, 0.0], [0.0, 0.0, 19.0]], "atoms": ["Zr1 0.00 0.00 0.00", "Cl2 -2.67 0.69 0.29", "Cl3 -0.51 -2.43 0.36", "Ti4 -0.45 -2.33 -2.09", "Si5 1.30 -0.15 -2.22", "Ti6 -3.97 0.76 -2.01", "Cl 0.51 2.43 0.36", "Cl 2.67 -0.69 0.29", "Si 0.90 1.06 -4.29", "Ti 0.45 2.33 -2.09", "Ti 1.79 -1.57 -4.26", "Si -1.30 0.15 -2.22", "Si -0.90 -1.06 -4.29", "Si 0.01 -3.67 -4.26", "Si -3.23 -1.72 -2.25", "Si -4.86 3.23 -2.19", "Ti 3.97 -0.76 -2.01", "Si -3.57 -0.51 -4.30", "Si -4.49 2.05 -4.28", "Si 3.23 1.72 -2.25", "Si -5.85 -1.20 -2.11", "Si -6.69 1.20 -2.11", "Si -2.15 -4.55 -2.22", "Si 2.28 -3.05 -2.26", "Si 0.44 -5.02 -2.14", "Si -2.28 3.05 -2.26", "Si 3.57 0.51 -4.30", "Ti -1.79 1.57 -4.26", "Ti -2.72 -3.13 -4.28", "Ti -6.27 0.00 -4.33"]}, "run_times": ["the ground state of a slab in VASP, in PBEsol and then RPBE and then r²SCAN (101 atoms): 3,053 s on 16 vCPUs (AMD EPYC).", "a core hole of a slab in VASP, in PBEsol and then RPBE and then r²SCAN, 6 runs (101 atoms): 1,688 to 8,644 s each on 16 vCPUs (AMD EPYC)."]}